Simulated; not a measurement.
{"formula": "LaVSe3", "space_group": "Pnma", "property": "orbital make-up of the electronic states", "method": {"name": "r²SCAN, with Löwdin's projections of the states", "program": "our DFT code", "known_error": "In our tests on 61 crystals, our DFT code and VASP agreed within 0.05 eV on a centre and 1 point on a share nine times in ten, but another choice of orbitals often changes a share by 10 to 60% of itself, and typically moves a centre by 0.1 eV, or by 0.3 for an early metal's d and 0.7 for a metal's p."}, "notes": ["Our DFT code projects the states on free atoms' orbitals, made orthogonal by Löwdin's method, and our own script averages over energy, so counts and shares are approximate.", "A shell's centre is the mean energy of the middle 80% of its filled states, over all its element's atoms, and its marks are the means around their 10% and 90% points. Its count includes its share of the bonds, so a formally empty shell has one too.", "The shares of the highest filled and the lowest empty state are means over any states that are degenerate with them. Those within 0.3 eV can differ, since a flatter band nearby can outweigh that state.", "The rest of the states lies in shells that aren't named, such as most elements' outer s, or in no orbital, as between the atoms. Most metals' empty p shells aren't projected on, so their neighbours' counts and shares take in part of that weight.", "The d shell of La is wide enough to take in part of the neighbours' states, so its weight in the filled states can be too high.", "The f shell of La is empty in the free atom, so its count is mixed in from other states, and its weight in the filled states depends much on the projection.", "r²SCAN puts the empty f levels of La too low, so their share of the lowest empty states can be too high.", "These states are calculated without spin–orbit coupling, which would split Se 4p.", "The remaining notes are on the crystal's structure and ground state.", "r²SCAN can choose the wrong magnetic order, or give one to a crystal that really has none."], "caution": "The crystal's structure or ground state is in some doubt; see the notes after the results.", "structure": {"cell": {"a": 8.188, "b": 3.991, "c": 13.957}, "sites": [["La", "4c", 0.0847, 0.25, 0.1682], ["V", "4c", 0.361, 0.25, 0.9557], ["Se", "4c", 0.2022, 0.25, 0.7919], ["Se", "4c", 0.3336, 0.25, 0.5049], ["Se", "4c", 0.477, 0.25, 0.1149]], "relaxed_in": "r²SCAN", "starting_structure": "a calculated one from the Open Quantum Materials Database"}, "values": {"filled_shells": {"La 5d": {"electrons_per_atom": 1.8, "centre_eV": null, "lower_mark_eV": null, "upper_mark_eV": -1.6}, "La 4f": {"electrons_per_atom": 0.2, "centre_eV": -2.04, "lower_mark_eV": -3.8, "upper_mark_eV": -0.8}, "V 3d": {"electrons_per_atom": 3.7, "centre_eV": -1.93, "lower_mark_eV": -4.7, "upper_mark_eV": -0.6}, "Se 4p": {"electrons_per_atom": 4.6, "centre_eV": -3.02, "lower_mark_eV": -4.8, "upper_mark_eV": -1.3}}, "shares_within_0.3_eV_of_the_valence_band_top_percent": {"Se 4p": 47, "V 3d": 46, "La 5d": 2, "La 4f": 1, "the rest": 4}, "shares_within_0.3_eV_of_the_conduction_band_bottom_percent": {"V 3d": 73, "Se 4p": 21, "La 5d": 3, "La 4f": 1, "the rest": 2}, "shares_of_the_highest_filled_state_percent": {"Se 4p": 89, "V 3d": 3, "La 5d": 3, "La 4f": 1, "the rest": 3}, "shares_of_the_lowest_empty_state_percent": {"V 3d": 65, "Se 4p": 28, "La 4f": 3, "La 5d": 1, "the rest": 4}, "other_spins_edge_below_the_valence_band_top_eV": 0.12, "other_spins_edge_above_the_conduction_band_bottom_eV": 0.29, "top_and_bottom_have_opposite_spins": true}, "ground_state": {"method": "r²SCAN", "program": "our DFT code", "energy_above_hull_meV_per_atom": 11, "magnetic_order": "ferromagnetic", "kind_of_order_is_decided_in_this_method": false}, "notes_on_the_results": {"notes": ["Part of La 5d lies far down, among the s bands, which pull its lower mark down to −11.9 eV, and can pull its centre too, which comes out at −3.89 eV, so neither is given as a value.", "Energies are from the valence-band top, and states are counted down to −12 eV, or −17 for La 5d, V 3d and Se 4p. A shell may have gaps between its marks, so its centre is a mean and needn't be a level. Weight in a distant band can pull a mark far out, and the centre too.", "The remaining notes are on the crystal's structure and ground state.", "The magnetic order is undecided, since the lowest states are too close to rank with confidence.", "The gap depends on the order: in r²SCAN and on the same k-points, another state, with opposed spins and no net moment, has a gap that is 0.28 eV wider.", "Calculated moments can open a gap as narrow as this crystal's in one that is really a metal, as r²SCAN's do in TaSe₂, though a real gap may also be wider."]}, "run_times": {"this_property": ["Our DFT code, r²SCAN single point with density of states (20 atoms, 96 k-points, 392-point k-mesh for the density of states, spin-polarised): 2.1 min on 16 vCPUs (AMD EPYC)."]}}